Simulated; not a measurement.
{"step": "Ru(CH2CHCHCH2)(CO)3* → Ru(CH2CHCHCH2)(CO)2* + CO*", "covered_by": "NH*, 12 in the cell, or 7.5 a nm²", "face": "Ru(0001)", "about": "Part of a network of reactions for the thermal atomic layer deposition of Ru on itself. The slab was cut from the crystal at rev-vdW-DF2's lattice (a = 2.711, c = 4.276 Å), and is 6.4 Å thick, with its lowest 50% of atoms held. In rev-vdW-DF2's tests of this slab with Cl, CO and an adatom, a finer k-mesh than the energies' moved an energy of adsorption by up to 0.01 eV (0.5%), a wider cell (where the site was the same) by 0.01 eV (0.6%), and more held layers by 0.07 eV (3.3%), where the percentages are of those energies' mean size.", "method": "Plane-wave PAW DFT in our DFT code. rev-vdW-DF2 made the structures and vibrations, from starts that learned potentials proposed, and r²SCAN+rVV10, optB88-vdW and RPBE are single points on those structures. optB88-vdW is close kin to rev-vdW-DF2, so their agreement shows little. RPBE has no dispersion, so it binds large fragments too weakly, to the slab and to each other. A star marks what is adsorbed. Energies are electronic, with no zero-point energy unless they say so. PET-MAD ran with D3 dispersion. The slab is Ru100, with its lowest 50 atoms held, in a cell of 1.59 nm² by 25 Å, with a dipole correction. Its k-mesh is 2×2 shifted for structures and 3×3 shifted for energies, which are extrapolated from a Gaussian smearing of 0.2 eV. Each energy had a search for lower electronic states. rev-vdW-DF2's also tested for a magnet, and the other methods have spin only where it found one. In a bond or a structure the slab's atoms are marked (s) and the layer's (l), and z is from the slab's highest atom under the layer alone. Atoms count as bonded within 1.22 times the sum of their covalent radii plus 0.1 Å, and hollows of different stacking aren't told apart. Wavenumbers are with the slab held still, so by the reduced mass the stretch of a bond to one of its atoms is too low, by up to about half where that atom is much the lighter. The layer is held still too, so the stretch of a heavy atom's bond to one of its light atoms can be several times too low. The layer's copies are spectators, and whatever the equation names is added to them. Every structure has that same count, which stay whole on the slab but are arranged anew, and its energy is taken against the layer alone, as its own search arranged it, which needn't be the lowest way. What is added can squeeze the spectators into the rest of a small cell, which can cost more than on a wide face at this coverage. Only a metal atom that is added, bare or in a complex, may bond to spectators, and not if one of its ligands is their like. Any other bond to one counts as another species, and so as another step. Whether such a layer would form, or last at a process's temperature, isn't tested here. Each reactant and product is at its lowest found, in a cell of its own with the whole layer. But Ru(CH2CHCHCH2)(CO)3* was sought by landing the free molecule, so a lower form may lie behind a barrier. A path may pass through such a form, and the values still count from the given one.", "the_layer_alone_in_rev-vdW-DF2": {"copies_by_their_bonds": {"N to 3 Ru": 12}}, "search": "The learned potential PET-MAD began 18 scans and 40 guesses with the bonds half made, tried tops in 64 further arrangements of the spectators, and refined the lowest. DFT tried 3 of its lowest paths, and a lower one may exist. Moves between sites, of the spectators too, are taken to be faster than the step.", "known_errors": ["Against 15 barriers of small molecules on Ru, Rh, Ir and NiAl, derived from measurements (three are those of functionals that match molecular beams, one of them RPBE), the mean absolute error was 0.41 eV (46% of the mean size) in rev-vdW-DF2, 0.50 (55%) in r²SCAN+rVV10, 0.35 (39%) in optB88-vdW and 0.16 (18%) in RPBE. On average rev-vdW-DF2 put the 7 from the gas 0.56 eV (77%) too low, the 5 splittings on the surface 0.29 eV (31%) too low and the 3 recombinations 0.28 eV (22%) too high. In rev-vdW-DF2, 29 differences between them of over 0.2 eV (0.87 on average) were 58% off, and 86% had the right sign. So rev-vdW-DF2 missed our pass mark (0.2 eV and 25%, with differences under 50% off and 85% right in sign). RPBE met it. Trends between faces are barely tested. No measured case had a halogen, a precursor or a large ligand, or was on Mo or a silicide.", "In all 26 whole reactions that were checked against tabulated enthalpies (of metal halides, carbonyls and RuO₄), all four methods put the way from the gaseous precursor to the film too far uphill, by a mean 1.6 to 1.9 eV a molecule (47% to 57% of the mean size). Their spread doesn't show this error, and how it's shared among the steps is unknown.", "That check is of clean faces. Among spectators only two values were checked, water's binding among O on Ru and CO's barrier to burning among O on Rh (with 0.44 of a layer, against the measured 0.5), and the mean absolute error was 0.18 eV (20% of the mean size) in rev-vdW-DF2, 0.33 (37%) in r²SCAN+rVV10, 0.18 (21%) in optB88-vdW and 0.27 (30%) in RPBE. These are too few for a pass.", "A lower arrangement may exist. A fragment that is no step's reactant has seldom had such a start.", "Of 161 random states and tops on covered faces, a search twice as long from another seed found one lower by over 0.1 eV for 29 (18%), by 1.12 eV at most, and only a higher one for 25. It found one for 1 of the 2 that had none.", "In 14 random cases with no spin in the narrower cells, VASP's r²SCAN+rVV10 gave the saddles' heights over their two ends within 0.008 eV of this program's on average (1.0% of their mean size), and 0.04 eV at worst."], "outcome": "The top is a saddle that was converged on DFT's forces, with a negative curvature along its mode. DFT relaxations from its two sides gave the structures before and after it. Those could stop at 0.05 eV/Å, so either may be a shelf and no true minimum.", "top_above_the_reactants_eV": {"covered": {"rev-vdW-DF2": 0.17, "r²SCAN+rVV10": 0.14, "optB88-vdW": 0.12, "RPBE": 0.08, "range": "0.09 eV, 71% of their mean size (0.05 eV without RPBE)"}, "clean": {"r²SCAN+rVV10": 0.76, "RPBE": 0.67}}, "top_above_the_free_molecule_eV": {"covered": {"rev-vdW-DF2": -2.65, "r²SCAN+rVV10": -3.23, "optB88-vdW": -2.56, "RPBE": 0.24, "range": "3.47 eV, 160% of their mean size (0.67 eV without RPBE)", "signs": "differ, but only by RPBE's"}, "clean": {"rev-vdW-DF2": -3.53, "r²SCAN+rVV10": -4.12, "optB88-vdW": -3.3, "RPBE": -0.94}}, "rise_of_the_top_from_the_clean_face_eV": {"r²SCAN+rVV10": 0.89, "optB88-vdW": 0.74, "RPBE": 1.17, "signs": "agree"}, "entrance": "PET-MAD pressed the molecule through the layer onto the slab and lifted it off in several ways, and DFT relaxed only the highest point of the lowest one or two, with the height of its centre held and springs that keep its bonds from stretching far, which can raise it. A point whose layer then moved by over 0.8 Å is passed over, so the easiest way in may be lower. It lay 4.8 Å from the slab, and at -0.16 eV against the free molecule in rev-vdW-DF2. So no clear barrier over the gas was seen, but the potential may hide one further in.", "rates": {"about": "By transition-state theory, at kT/h over the highest in free energy of the top and the two sides, with no tunnelling, diffusion or count of equivalent paths. Where two fragments meet, a constant is per site, and is to be multiplied by both coverages. The adsorbate's atoms vibrate harmonically on a rigid slab, with imaginary modes and those under 50 cm⁻¹ raised to that, which understates the entropy of what is loosely bound. They leave out the layer's own vibrations and the entropy of its arrangements. The products apart have no energy here, so no rise to them is counted.", "°C": [200, 300, 400], "forward": {"rev-vdW-DF2_zero_point_change_to_the_top_eV": -0.01, "rev-vdW-DF2_prefactor_over_the_top_at_300_°C_per_s": "1.1e+13", "log10_rate_constant_per_s": {"rev-vdW-DF2": [11.3, 11.6, 11.9], "r²SCAN+rVV10": [11.6, 11.9, 12.1], "optB88-vdW": [11.8, 12.1, 12.3], "RPBE": [12.3, 12.5, 12.6], "range": [1.0, 0.9, 0.7], "range_without_RPBE": [0.5, 0.5, 0.4]}}, "from_the_gas": {"about": "Of an ideal gas that is trapped at every collision, and then either leaves or takes this step, on 15 sites a nm². It assumes a free way to where the path begins, which may be a ready hole in the layer, so the real chance may be orders of magnitude lower.", "collisions_per_site_and_s_at_10_Pa": [5200.0, 4700.0, 4400.0], "log10_chance_per_collision_if_the_way_in_is_free": {"rev-vdW-DF2": [0.0, 0.0, 0.0], "r²SCAN+rVV10": [0.0, 0.0, 0.0], "optB88-vdW": [0.0, 0.0, 0.0], "RPBE": [-9.7, -9.2, -8.8], "range": [9.7, 9.2, 8.8], "range_without_RPBE": [0.0, 0.0, 0.0]}}}, "in_rev-vdW-DF2": {"apart": {"Ru(CH2CHCHCH2)(CO)3*": "Ru to 3 Ru; C to 1 Ru (×3); C to 3 Ru"}, "along_the_path": {"before": {"eV_against_the_top_on_the_structures_mesh": -0.19, "parting_Ru1–O17_Å": 2.3, "bonded": "Ru to 3 Ru; C to 1 Ru (×3); C to 3 Ru"}, "top": {"eV_against_the_top_on_the_structures_mesh": 0.0, "parting_Ru1–O17_Å": 2.72, "bonded": "Ru to 3 Ru; C to 1 Ru (×3); C to 2 Ru"}, "after": {"eV_against_the_top_on_the_structures_mesh": -0.46, "parting_Ru1–O17_Å": 4.23, "bonded": "Ru to 3 Ru; C to 1 Ru (×4)"}}, "at_the_top": {"bonds_to_the_slab_Å": {"Ru1–Ru(s)": [2.56, 2.69, 2.81], "C9–Ru(s)": [2.27], "C12–Ru(s)": [2.05], "C14–Ru(s)": [2.15], "C16–Ru(s)": [1.88, 2.53]}, "own_bonds_Å": {"Ru1–C2": 2.25, "Ru1–C5": 2.2, "C2–C5": 1.41, "Ru1–C7": 2.31, "C5–C7": 1.42, "C7–C9": 1.46, "Ru1–C12": 1.96, "C12–O13": 1.2, "Ru1–C14": 2.0, "C14–O15": 1.19, "C16–O17": 1.19}, "bader_charge_e": -1.08, "bader_charges_e": {"Ru1": 0.57, "C2": -0.13, "C5": -0.09, "C7": -0.09, "C9": -0.15, "C12": 0.7, "O13": -1.15, "C14": 0.72, "O15": -1.14, "C16": 0.68, "O17": -1.16}, "work_function_eV": {"the_layer_alone": 3.21, "with_it": 3.75}, "wavenumbers_cm-1": "121i 59 78 82 116 131 134 153 167 181 228 254 262 270 300 337 369 383 404 422 432 447 451 468 481 534 545 634 726 865 895 903 938 963 1008 1141 1205 1216 1289 1393 1430 1488 1667 1728 1745 2955 3015 3041 3046 3057 3133", "to_the_nearest_spectators_Å": ["O15–H(l) 2.18", "O13–H(l) 2.34", "H10–N(l) 2.61"], "structure_Å": "Ru1 0.00 0.00 2.07; C2 -0.04 0.02 4.32; H3 0.14 -0.92 4.85; H4 0.65 0.84 4.54; C5 -1.33 0.27 3.80; H6 -2.08 -0.53 3.85; C7 -1.62 1.38 2.97; H8 -1.04 2.30 3.12; C9 -2.83 1.50 2.17; H10 -3.32 2.47 2.29; H11 -3.54 0.68 2.35; C12 0.95 1.70 1.92; O13 1.47 2.42 2.73; C14 1.79 -0.88 2.14; O15 2.58 -1.21 2.97; C16 -1.59 -2.52 1.54; O17 -1.23 -2.35 2.66; Ru(s) 0.45 1.56 -0.07; Ru(s) 1.72 -0.79 -0.01; Ru(s) -0.95 -0.77 -0.18; Ru(s) -2.37 1.52 -0.05; Ru(s) -2.27 -3.07 -0.12; H(l) 4.27 -2.33 2.18; H(l) 0.55 4.51 2.20; N(l) -2.30 4.61 1.18"}}, "notes": ["Ru(CH2CHCHCH2)(CO)3* is bound differently on the clean face (Ru to 3 Ru; C to 1 Ru (×3); C to 3 Ru (×2); H to 1 Ru), so the two faces' values are of unlike states.", "The two faces' tops are bound in unlike ways, so their difference includes a change of path.", "In RPBE the reactant lies above the free molecule at this structure, so barriers and rates from that state mean little there."], "notes_on_the_results": {"doubts": ["Ru(CH2CHCHCH2)(CO)3* has a ligand that touches its Ru only by another atom than the usual C, which is 2.66 Å away.", "Ru(CH2CHCHCH2)(CO)3* on the clean face has a ligand that touches its Ru only by another atom than the usual C, which is 2.66 Å away."]}, "run_times": ["a search for a fragment's layers with the learned potential PET-MAD (162 atoms): 2,599 s on 16 vCPUs (AMD EPYC).", "anneals by molecular dynamics, and relaxations with a learned potential, and not DFT (124 atoms): 93 s on one shared H100.", "relaxations with a learned potential, and not DFT (124 atoms): 1 s on one shared H100.", "rev-vdW-DF2 relaxation of a slab in our DFT code, 4 runs (124 atoms): 105 to 121 s each on 16 vCPUs (AMD EPYC).", "rev-vdW-DF2 single point on a slab in our DFT code, with a search for lower electronic states, 4 runs (124 to 141 atoms): 83 to 1,520 s each on 16 vCPUs (AMD EPYC).", "a search for a fragment's poses with the learned potential PET-MAD (117 atoms): 2,322 s on 16 vCPUs (AMD EPYC).", "a search for a step's saddles with the learned potential PET-MAD, 2 runs (117 to 141 atoms): 2,323 to 2,640 s each on 16 vCPUs (AMD EPYC).", "a search for a fragment's poses among spectators with the learned potential PET-MAD (141 atoms): 1,365 s on 16 vCPUs (AMD EPYC).", "rev-vdW-DF2 search for a saddle and its ends in our DFT code, with the learned potential PET-MAD choosing the steps (141 atoms): 1,920 s on 16 vCPUs (AMD EPYC).", "r²SCAN+rVV10 single point on a slab in our DFT code, with a search for lower electronic states, 2 runs (124 to 141 atoms): 357 to 439 s each on 16 vCPUs (AMD EPYC).", "optB88-vdW single point on a slab in our DFT code, with a search for lower electronic states, 2 runs (124 to 141 atoms): 119 to 150 s each on 16 vCPUs (AMD EPYC).", "RPBE single point on a slab in our DFT code, with a search for lower electronic states, 2 runs (124 to 141 atoms): 94 to 127 s each on 16 vCPUs (AMD EPYC).", "rev-vdW-DF2 force constants of an adsorbate by finite differences in our DFT code, 3 runs (141 atoms): 1,786 to 2,340 s each on 16 vCPUs (Intel Xeon)."]}